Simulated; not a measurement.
{"formula": "Sr3SnS4", "space_group": "Pmmm", "property": "spin–orbit splittings at the band edges", "method": {"name": "r²SCAN with spin–orbit coupling", "program": "dft", "known_error": "In our tests on 11 semiconductors with no atom heavier than tellurium, r²SCAN's split-off energies were typically 5% under the measured ones (in Carrier and Wei, arXiv:cond-mat/0403409), while its gaps are usually too narrow, and its spin splittings have had only one test against measurement (Sakano et al., arXiv:1205.3005)."}, "notes": ["The bands, and so the gap, were made self-consistent with spin–orbit coupling, with no atom moved.", "The crystal has an inversion, which with time reversal keeps every level twofold, so no band's spins are split.", "Coordinates of k are in the reciprocal axes of the conventional cell.", "The remaining notes are on the crystal's structure and ground state.", "The gap in r²SCAN+rVV10 is typically 20 to 30% too narrow, by our tests."], "caution": "The crystal's structure or ground state is in some doubt; see the notes after the results.", "structure": {"cell": {"a": 4.224, "b": 5.961, "c": 8.456}, "sites": [["Sr", "1a", 0, 0, 0], ["Sr", "2t", 0.5, 0.5, 0.2527], ["Sn", "1c", 0, 0, 0.5], ["S", "1e", 0, 0.5, 0], ["S", "1g", 0, 0.5, 0.5], ["S", "2s", 0.5, 0, 0.253]], "relaxed_in": "r²SCAN+rVV10", "starting_structure": "a calculated one, made by putting other elements into a structure from the Materials Project or the Crystallography Open Database and relaxing it with the learned potential PET-OMat"}, "values": {"r²SCAN_gap_without_the_coupling_eV": 1.64, "r²SCAN_gap_with_the_coupling_eV": 1.6, "valence_top_at": "zone-boundary point k = (0, 0.5, 0.5)", "conduction_bottom_at": "zone-boundary point k = (0.5, 0.5, 0)", "valence_spin_splitting_meV": 0, "valence_spin_splitting_coefficient_α_eV_Å": 0, "conduction_spin_splitting_meV": 0, "conduction_spin_splitting_coefficient_α_eV_Å": 0}, "ground_state": {"method": "r²SCAN+rVV10", "program": "dft", "energy_above_hull_meV_per_atom": 40, "magnetic_order": "none"}, "notes_on_the_results": {"notes": ["Without the coupling, neither edge is a threefold level that lies clear of the other bands, so no split-off energy is given.", "The remaining notes are on the crystal's structure and ground state.", "Another structure of this formula, one from OQMD in space group Pmm2, lies 12 meV per atom below the crystal."]}, "run_times": {"this_property": ["r²SCAN single point, 2 runs (8 atoms): 6 s (48 k-points) and 11 s (200 k-points) on 4 vCPUs (AMD EPYC).", "r²SCAN single point with band energies, 3 runs (8 atoms, 48 k-points): from 8 s (bands at 8 k-points) to 11 s (bands at 82 k-points) on 4 vCPUs (AMD EPYC), summing to 29 s.", "r²SCAN+SOC single point with band energies (8 atoms, 48 k-points, with a search for the band edges over many further k-points): 12 s on 16 vCPUs (AMD EPYC).", "Together these used 6.3 vCPU-minutes."]}}